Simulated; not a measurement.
{"formula": "BaZn2O3", "space_group": "Immm", "property": "electric field gradients and quadrupole couplings", "method": {"name": "r²SCAN", "program": "dft", "known_error": "In our tests on 74 crystals, 83 quadrupole couplings of various elements lay typically 10% from the measured ones, and within 25% four times in five, though small ones can be far off."}, "notes": ["The gradients are for atoms at rest. Vzz is the tensor's principal value of largest size. A coupling is the size of eQVzz/h, for the isotope's tabulated quadrupole moment Q (Stone, IAEA, INDC(NDS)-0833, 2021). A site's number counts its element's sites in the structure's order.", "The remaining notes are on the crystal's structure and ground state.", "The gap of an oxide of Zn, Cd, In or tetravalent Sn in r²SCAN is often half the real one."], "caution": "Some of these results are doubtful; see the notes after them.", "structure": {"cell": {"a": 3.531, "b": 4.31, "c": 10.47}, "sites": [["Ba", "2a", 0, 0, 0], ["Zn", "4i", 0, 0, 0.3111], ["O", "2c", 0.5, 0.5, 0], ["O", "4j", 0.5, 0, 0.2146]], "relaxed_in": "r²SCAN", "starting_structure": "a calculated one from the Alexandria database"}, "values": {"sites": {"Ba": {"Vzz_1e21_V_per_m2": 7.44, "asymmetry": 0.31, "isotope": "137Ba", "quadrupole_coupling_size_MHz": 42.4, "highest_NQR_line_MHz": 21.6}, "Zn": {"Vzz_1e21_V_per_m2": 1.45, "asymmetry": 0.04, "Vzz_axis": "along b (towards a neighbouring O)", "isotope": "67Zn", "quadrupole_coupling_size_MHz": 4.27, "highest_NQR_line_MHz": 1.28}, "O1": {"Vzz_1e21_V_per_m2": 8.39, "asymmetry": 0.09, "isotope": "17O", "quadrupole_coupling_size_MHz": 5.2, "highest_NQR_line_MHz": 1.56}, "O2": {"Vzz_1e21_V_per_m2": 1.92, "asymmetry": 0.87, "isotope": "17O", "quadrupole_coupling_size_MHz": 1.19, "highest_NQR_line_MHz": 0.32}}}, "ground_state": {"method": "r²SCAN", "program": "dft", "energy_above_hull_meV_per_atom": 23, "magnetic_order": "none"}, "notes_on_the_results": {"notes": ["Where the asymmetry is near 1, Vzz's sign and axis say little."]}, "run_times": {"this_property": ["r²SCAN single point with electric field gradients (6 atoms, 480 k-points): 8 s on 4 vCPUs (Intel Xeon)."]}}